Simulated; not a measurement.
{"formula": "Hf6AuGa", "space_group": "Pm-3", "property": "relaxed structure and formation energy", "method": {"name": "r²SCAN", "program": "our DFT code", "known_error": "On alloys and other crystals with few anions or none in our tests, it missed measured formation enthalpies by 0.05 eV per atom and volumes by 1.5% on average. Its competing phases and elements may have used any of our builds. Put on one zero, their energies agreed within 0.13 meV per atom in nine of ten, but about one magnetic run in fifty ended in another state."}, "notes": ["A learned potential took the relaxation's first steps, and DFT finished it. No distortion of lower symmetry was looked for, except any that an order of spins or orbitals brings, so the crystal may be unstable against one.", "The values with spin–orbit coupling rest on a further run, with no atom moved and the spins started along c. All the others leave it out. In our tests on six compounds, our DFT code and VASP differed by 0.01 eV per atom on average in the coupling's effect on the formation energy.", "The hull is built from a list of measured and predicted phases of these elements, in the same method. Most of those were relaxed by a learned potential and then loosely by DFT, which in a few left the potential's cell as it was.", "In our tests the cohesive energies of 22 transition metals missed by 0.4 eV per atom on average, and a compound carries its elements' errors in proportion.", "The states at the Fermi level are averaged over about 0.1 eV.", "The formation energy is relative to hcp Hf, fcc Au and α-Ga.", "Our list of phases has no other structure of this formula, so none was compared."], "caution": "Some of these results are doubtful; see the notes after them.", "structure": {"cell": {"a": 5.434}, "sites": [["Hf", "6f", 0.2487, 0, 0.5], ["Au", "1a", 0, 0, 0], ["Ga", "1b", 0.5, 0.5, 0.5]], "relaxed_in": "r²SCAN", "before_relaxation": {"source": "a guess, made by putting other elements into a known structure and scaling its cell", "space_group": "Pm-3", "cell": {"a": 5.445}, "sites": [["Hf", "6f", 0.2498, 0, 0.5], ["Au", "1a", 0, 0, 0], ["Ga", "1b", 0.5, 0.5, 0.5]]}}, "values": {"formation_energy_eV_per_atom": -0.266, "energy_above_hull_meV_per_atom": 82, "cohesive_energy_eV_per_atom": 5.82, "band_gap_eV": 0.0, "states_at_fermi_level_per_eV_per_atom": 0.85, "unenhanced_sommerfeld_coefficient_mJ_per_K2_per_mol_of_atoms": 2.0, "density_g_per_cm3": 13.84, "volume_Å3_per_atom": 20.06, "magnetic_order": "ferromagnetic", "kind_of_order_is_decided_in_this_method": false, "net_moment_μB_per_formula_unit": 0.39, "formation_energy_with_spin_orbit_eV_per_atom": -0.279, "band_gap_with_spin_orbit_eV": 0.0, "dimensions_of_bonding": 3, "is_polar": false, "nearest_neighbours_Å": {"Hf–Hf": 2.7, "Hf–Au": 3.03, "Hf–Ga": 3.04}, "neighbours": {"Hf": "10 Hf (1 at 2.70, 1 at 2.73 and 8 at 3.33 Å), 2 Au at 3.03 Å and 2 Ga at 3.04 Å", "Au": "12 Hf at 3.03 Å [icosahedron]", "Ga": "12 Hf at 3.04 Å [icosahedron]"}, "lowest_mixture_of_other_formulas": [{"formula": "Hf2Au", "space_group": "I4/mmm", "share_of_atoms": 0.375, "formation_energy_eV_per_atom": -0.461, "structure_is_from": "the Materials Project"}, {"formula": "Hf2Ga", "space_group": "I4/mcm", "share_of_atoms": 0.375, "formation_energy_eV_per_atom": -0.466, "structure_is_from": "the Materials Project"}, {"formula": "Hf", "share_of_atoms": 0.25}], "energy_above_that_mixture_meV_per_atom": 82}, "notes_on_the_results": {"notes": ["The magnetic order is undecided, since the lowest states are too close to rank with confidence. DFT often gives a metal weak moments that the real one lacks, so this one's may not be real.", "Its states at the Fermi level have no value with spin–orbit coupling, since the ground state and the further runs with it and without it don't all have the same net moment, which may or may not be the coupling's doing."]}, "run_times": {"relaxation_and_ground_state": ["The learned potential PET-MAD, first guess at the structure, which DFT may not use (8 atoms): 9 s on 4 vCPUs (Intel Xeon).", "Our DFT code, r²SCAN single point, 8 runs (8 atoms): from 8 s (250 k-points, light settings) to 77 s (250 k-points, spin-polarised, light settings) on 4 vCPUs (AMD EPYC), summing to 3.1 min.", "Our DFT code, r²SCAN single point, 3 runs (16 atoms, spin-polarised, light settings): from 17 s (5×5×5 k-mesh) to 47 s (128 k-points) on 16 vCPUs (AMD EPYC), summing to 1.7 min.", "Our DFT code, r²SCAN relaxation (8 atoms, 250 k-points, 4 steps): 13 s on 4 vCPUs (AMD EPYC).", "Our DFT code, r²SCAN single point with band energies (8 atoms, 9×9×9 k-mesh, bands at 98 k-points, spin-polarised): 17 s on 16 vCPUs (AMD EPYC).", "Our DFT code, r²SCAN single point with density of states, 2 runs (8 atoms, 108 k-points, 864-point k-mesh for the density of states, spin-polarised): 23 to 26 s each on 4 vCPUs (AMD EPYC).", "Our DFT code, r²SCAN+SOC single point with density of states (8 atoms, 108 k-points, 864-point k-mesh for the density of states): 51 s on 16 vCPUs (AMD EPYC).", "Together these used 63 vCPU-minutes."]}}